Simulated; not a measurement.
{"formula": "Mn(PF6)2", "space_group": "P-1", "property": "altermagnetism and spin splitting", "method": {"name": "r²SCAN+U+rVV10 (U = 1.7 eV on Mn)", "program": "dft", "known_error": "Its classing of a given order agreed with a second analysis for all 137 antiferromagnets in our tests, so it is as sure as the calculated order and structure."}, "notes": ["The remaining notes are on the crystal's structure and ground state.", "In our tests on five chlorides and bromides, the gap in r²SCAN with a U was up to 1.5 eV too narrow. We have tested no fluoride, whose gap may be several eV too narrow.", "r²SCAN+U+rVV10 can choose the wrong magnetic order, or give one to a crystal that really has none."], "structure": {"cell": {"a": 4.787, "b": 5.199, "c": 8.165, "alpha": 74.35, "beta": 90.19, "gamma": 62.11}, "sites": [["Mn", "1a", 0, 0, 0], ["P", "2i", 0.2504, 0.5103, 0.7375], ["F", "2i", -0.0039, 0.7179, 0.574], ["F", "2i", 0.0045, 0.712, 0.8562], ["F", "2i", 0.0791, 0.2895, 0.788], ["F", "2i", 0.4157, 0.7145, 0.7163], ["F", "2i", 0.5057, 0.714, 0.3522], ["F", "2i", 0.5039, 0.7171, 0.0714]], "relaxed_in": "r²SCAN+U+rVV10 (U = 1.7 eV on Mn)", "starting_structure": "a guess, made by putting other elements into another crystal's structure, and relaxing or resizing it with learned potentials"}, "values": {"is_altermagnet": false, "largest_spin_moment_within_a_sphere_μB": 4.31}, "ground_state": {"method": "r²SCAN+U+rVV10", "program": "dft", "energy_above_hull_meV_per_atom": 0, "magnetic_order": "antiferromagnetic"}, "notes_on_the_results": {"notes": ["In the calculated order, spins are parallel out to 4.79 Å, and opposed in all of the Mn–Mn pairs at 5.16 Å and in all at 5.20 Å. The real crystal's pattern can be another.", "It isn't an altermagnet, since a translation takes one spin's atoms to the other's, which makes the two spins' bands the same at every k-point. None of the orders that were searched is one."]}}